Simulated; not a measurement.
{"series": "Capture at the (+3/+2) level of Te_Si in silicon, alone and with a neighbouring defect", "what_changes": "the neighbour", "about": "These values are gathered from the members' own records, and the series may have further members that aren't given here. A pair of members is compared in the methods that have both. The methods disagree on it if two put it in opposite orders, each by more than any stated margin, and it's otherwise too close to tell if one is within that margin. Signs are counted likewise. A percentage is null where the mean size is within the margin. Agreement between methods doesn't show that they're right.", "quantities": [{"quantity": "the level above the valence band, in eV", "methods_and_checks": ["DFT, in supercells of 120 to 224 sites, with the screened hybrid HSE06, r²SCAN with 1/ε∞ of exact exchange (DD-r²SCAN), the middle-range hybrid HISS and plain r²SCAN. Each has its own band edges and its own curves, along the line between the two charges' minima. A small v is a vacancy. HSE06's levels passed their lab check, missing 55 measured ones, mostly in Si, Ge and GaN, by 0.13 eV on average (10% of the gap), while HISS's and r²SCAN's failed it. HSE06's differences within a host missed by 0.14 eV, nearly their own mean size, its only three in oxides were about 0.4 eV too shallow, and no gate oxide or silicon nitride was checked."], "members": [{"member": "Sb_Si–Te_Si", "note": "Its own record has further notes. It's outside the gap in DD-r²SCAN and r²SCAN.", "HSE06": 0.07, "DD-r²SCAN": 0.0, "HISS": 0.23, "r²SCAN": -0.18}, {"member": "Bi_Si–Te_Si", "note": "+2 is never the stable charge. Its own record has further notes. It's outside the gap in r²SCAN.", "HSE06": 0.15, "DD-r²SCAN": 0.09, "HISS": 0.31, "r²SCAN": -0.1}], "agreement": {"margin": 0.03, "all methods": {"on_each_member's_sign": {"agree": 0, "disagree": 2}, "on_each_pair's_order": {"agree": 1, "disagree": 0}}, "DD-r²SCAN against HSE06": {"on_each_member's_sign": {"agree": 1, "disagree": 0, "too_close_to_tell": 1}, "on_each_pair's_order": {"agree": 1, "disagree": 0}, "mean_difference": -0.065, "mean_absolute_difference_as_percent_of_the_mean_size": 59.1, "mean_absolute_difference_in_changes_between_members_as_percent_of_their_mean_size": 12.5}, "HISS against HSE06": {"on_each_member's_sign": {"agree": 2, "disagree": 0}, "on_each_pair's_order": {"agree": 1, "disagree": 0}, "mean_difference": 0.16, "mean_absolute_difference_as_percent_of_the_mean_size": 145.5, "mean_absolute_difference_in_changes_between_members_as_percent_of_their_mean_size": 0.0}, "r²SCAN against HSE06": {"on_each_member's_sign": {"agree": 0, "disagree": 2}, "on_each_pair's_order": {"agree": 1, "disagree": 0}, "mean_difference": -0.25, "mean_absolute_difference_as_percent_of_the_mean_size": 227.3, "mean_absolute_difference_in_changes_between_members_as_percent_of_their_mean_size": 0.0}}}, {"quantity": "the mean of the two charges' relaxation energies, in eV", "methods_and_checks": ["DFT, in supercells of 120 to 224 sites, with the screened hybrid HSE06, r²SCAN with 1/ε∞ of exact exchange (DD-r²SCAN), the middle-range hybrid HISS and plain r²SCAN. Each has its own band edges and its own curves, along the line between the two charges' minima. A small v is a vacancy. These missed their lab check: 20 in HSE06, mostly in GaN, were too large by 0.17 eV on average (53% of their mean), as an offset and not a factor, though changes within a host were good to 28%."], "members": [{"member": "Sb_Si–Te_Si", "note": "Its own record has further notes.", "HSE06": 0.2, "DD-r²SCAN": 0.19, "HISS": 0.25, "r²SCAN": 0.16}, {"member": "Bi_Si–Te_Si", "note": "+2 is never the stable charge. Its own record has further notes.", "HSE06": 0.17, "DD-r²SCAN": 0.17, "HISS": 0.2, "r²SCAN": 0.14}], "agreement": {"margin": 0.03, "all methods": {"on_each_member's_sign": {"agree": 2, "disagree": 0}, "on_each_pair's_order": {"agree": 0, "disagree": 0, "too_close_to_tell": 1}}, "DD-r²SCAN against HSE06": {"on_each_member's_sign": {"agree": 2, "disagree": 0}, "on_each_pair's_order": {"agree": 0, "disagree": 0, "too_close_to_tell": 1}, "mean_difference": -0.005, "mean_absolute_difference_as_percent_of_the_mean_size": 2.7, "mean_absolute_difference_in_changes_between_members_as_percent_of_their_mean_size": null}, "HISS against HSE06": {"on_each_member's_sign": {"agree": 2, "disagree": 0}, "on_each_pair's_order": {"agree": 0, "disagree": 0, "too_close_to_tell": 1}, "mean_difference": 0.04, "mean_absolute_difference_as_percent_of_the_mean_size": 21.6, "mean_absolute_difference_in_changes_between_members_as_percent_of_their_mean_size": null}, "r²SCAN against HSE06": {"on_each_member's_sign": {"agree": 2, "disagree": 0}, "on_each_pair's_order": {"agree": 0, "disagree": 0, "too_close_to_tell": 1}, "mean_difference": -0.035, "mean_absolute_difference_as_percent_of_the_mean_size": 18.9, "mean_absolute_difference_in_changes_between_members_as_percent_of_their_mean_size": null}}}, {"quantity": "the classical barrier to capturing a hole, in eV, where the level is in the gap and the curves give one under 2.5", "methods_and_checks": ["DFT, in supercells of 120 to 224 sites, with the screened hybrid HSE06, r²SCAN with 1/ε∞ of exact exchange (DD-r²SCAN), the middle-range hybrid HISS and plain r²SCAN. Each has its own band edges and its own curves, along the line between the two charges' minima. A small v is a vacancy. These missed their lab check: half of 16 in HSE06 were 0.12 to 2.3 eV where the measured activation energy is under 0.09, so a high one doesn't show that the real capture is slow."], "members": [{"member": "Sb_Si–Te_Si", "note": "Its own record has further notes.", "HSE06": 0.02, "HISS": 0.0}, {"member": "Bi_Si–Te_Si", "note": "+2 is never the stable charge. Its own record has further notes.", "HSE06": 0.0, "DD-r²SCAN": 0.01, "HISS": 0.0}], "agreement": {"margin": 0.03, "all methods": {"on_each_member's_sign": {"agree": 0, "disagree": 0, "too_close_to_tell": 2}, "on_each_pair's_order": {"agree": 0, "disagree": 0, "too_close_to_tell": 1}}, "HISS against HSE06": {"on_each_member's_sign": {"agree": 0, "disagree": 0, "too_close_to_tell": 2}, "on_each_pair's_order": {"agree": 0, "disagree": 0, "too_close_to_tell": 1}, "mean_difference": -0.01, "mean_absolute_difference_as_percent_of_the_mean_size": null, "mean_absolute_difference_in_changes_between_members_as_percent_of_their_mean_size": null}}}]}